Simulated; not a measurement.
{"formula": "TiIr2Zn", "space_group": "P4/mmm", "property": "relaxed structure and formation energy", "method": {"name": "r²SCAN", "program": "our DFT code", "known_error": "On alloys and other crystals with few anions or none in our tests, it missed measured formation enthalpies by 0.05 eV per atom and volumes by 1.5% on average. Its competing phases and elements may have used any of our builds. Put on one zero, their energies agreed within 0.13 meV per atom in nine of ten, but about one magnetic run in fifty ended in another state."}, "notes": ["A learned potential took the relaxation's first steps, and DFT finished it. No distortion of lower symmetry was looked for, except any that an order of spins or orbitals brings, so the crystal may be unstable against one.", "The values with spin–orbit coupling rest on a further run, with no atom moved. All the others leave it out. In our tests on six compounds, our DFT code and VASP differed by 0.01 eV per atom on average in the coupling's effect on the formation energy.", "The hull is built from a list of measured and predicted phases of these elements, in the same method. Most of those were relaxed by a learned potential and then loosely by DFT, which in a few left the potential's cell as it was.", "In our tests the cohesive energies of 22 transition metals missed by 0.4 eV per atom on average, and a compound carries its elements' errors in proportion.", "The states at the Fermi level are averaged over about 0.1 eV.", "The formation energy is relative to ω-Ti (lower in r²SCAN than its usual form), fcc Ir and hcp Zn."], "caution": "Some of these results are doubtful; see the notes after them.", "structure": {"cell": {"a": 3.095, "c": 5.911}, "sites": [["Ti", "1a", 0, 0, 0], ["Ir", "2h", 0.5, 0.5, 0.2483], ["Zn", "1b", 0, 0, 0.5]], "relaxed_in": "r²SCAN", "before_relaxation": {"source": "a calculated one from the Open Quantum Materials Database", "space_group": "P4/mmm", "cell": {"a": 3.114, "c": 5.954}, "sites": [["Ti", "1a", 0, 0, 0], ["Ir", "2h", 0.5, 0.5, 0.2468], ["Zn", "1b", 0, 0, 0.5]]}}, "values": {"formation_energy_eV_per_atom": -0.762, "energy_above_hull_meV_per_atom": 39, "cohesive_energy_eV_per_atom": 5.86, "band_gap_eV": 0.0, "states_at_fermi_level_per_eV_per_atom": 0.34, "unenhanced_sommerfeld_coefficient_mJ_per_K2_per_mol_of_atoms": 0.8, "density_g_per_cm3": 14.6, "volume_Å3_per_atom": 14.16, "magnetic_order": "none", "formation_energy_with_spin_orbit_eV_per_atom": -0.744, "band_gap_with_spin_orbit_eV": 0.0, "states_at_fermi_level_with_spin_orbit_per_eV_per_atom": 0.33, "dimensions_of_bonding": 3, "is_polar": false, "nearest_neighbours_Å": {"Ti–Ir": 2.64, "Ir–Zn": 2.65}, "neighbours": {"Ti": "8 Ir at 2.64 Å, 2 Zn at 2.96 Å and 4 Ti at 3.09 Å", "Ir": "4 Ti at 2.64 Å, 4 Zn at 2.65 Å and 6 Ir (1 at 2.94, 1 at 2.98 and 4 at 3.09 Å)", "Zn": "8 Ir at 2.65 Å, 2 Ti at 2.96 Å and 4 Zn at 3.09 Å"}, "lowest_mixture_of_other_formulas": [{"formula": "Ti3Ir5", "space_group": "Cmmm", "share_of_atoms": 0.444, "formation_energy_eV_per_atom": -0.89, "structure_is_from": "Alexandria"}, {"formula": "Ir4Zn9", "space_group": "I4/mmm", "share_of_atoms": 0.361, "formation_energy_eV_per_atom": -0.305, "structure_is_from": "our own calculations"}, {"formula": "Ti3Ir4", "space_group": "P-1", "share_of_atoms": 0.194, "formation_energy_eV_per_atom": -0.93, "structure_is_by_analogy": true}], "energy_above_that_mixture_meV_per_atom": -75}, "notes_on_the_results": {"notes": ["In a separate calculation of its elastic constants at 0 K, a strain lowered the structure's energy, so it came out mechanically unstable. These values are for it undistorted.", "The crystal lies 39 meV per atom above another structure of this formula, one from the Materials Project in space group Fm-3m. That structure has a formation energy of −0.801 eV per atom and 14.1 Å³ per atom, and is listed with 4 atoms in its primitive cell. On its own mesh of k-points, that structure's gap is zero in r²SCAN.", "No lower state came from starting with parallel spins."]}, "run_times": {"relaxation_and_ground_state": ["The learned potential PET-MAD, first guess at the structure, which DFT may not use (4 atoms): 16 s on 4 vCPUs (AMD EPYC).", "Our DFT code, r²SCAN single point, 4 runs (4 atoms): from 6 s (512 k-points, light settings) to 13 s (512 k-points, spin-polarised, light settings) on 4 vCPUs (Intel Xeon), summing to 40 s.", "Our DFT code, r²SCAN relaxation (4 atoms, 648 k-points, 6 steps): 18 s on 4 vCPUs (Intel Xeon).", "Our DFT code, r²SCAN relaxation (4 atoms, 3,600 k-points, 4 steps): 11 s on 16 vCPUs (Intel Xeon).", "Our DFT code, r²SCAN single point with band energies (4 atoms, 810 k-points, bands at 337 k-points): 14 s on 4 vCPUs (Intel Xeon).", "Our DFT code, r²SCAN single point with density of states (4 atoms, 2,744 k-points): 23 s on 4 vCPUs (Intel Xeon).", "Our DFT code, r²SCAN+SOC single point with density of states (4 atoms, 2,744 k-points): 18 s on 16 vCPUs (Intel Xeon).", "Together these used 15 vCPU-minutes."]}}